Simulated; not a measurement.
{"formula": "Na3OsO4(OH)2", "space_group": "P2_1/m", "property": "magnetic ordering temperature, exchange couplings and magnons", "method": {"name": "r²SCAN fit to collinear orders' energies, with a classical Monte Carlo", "program": "The DFT code and UppASD 6.0.2", "known_error": "On insulators in our tests, it came within a quarter of the measured ordering temperature for 8 of 17, and was mostly too high."}, "notes": ["The couplings are from the energies of collinear orders, with the relaxed crystal held. 17 runs were made, in cells of up to 48 atoms. The k-meshes have 40 to 90 points.", "The magnons are from linear spin-wave theory without anisotropy.", "The Curie–Weiss temperature is much rougher than an ordering temperature, and can have the wrong sign where couplings compete.", "A coupling's neighbours are the number of such pairs that an atom of its first site has, on average.", "With the same couplings, quantum spins S would have mean-field and Curie–Weiss temperatures (S + 1)/S times as large as these classical ones.", "The values leave out spin–orbit coupling.", "The remaining notes are on the crystal's structure and ground state.", "The magnetic orders were compared without spin–orbit coupling, which is strong on Os, and can change which is lowest.", "r²SCAN can choose the wrong magnetic order, or give one to a crystal that really has none."], "caution": "The crystal's structure or ground state is in some doubt; see the notes after the results.", "values": {"neel_temperature_K": 9.7, "mean_field_temperature_K": 17, "curie_weiss_temperature_K": -4.5, "model_keeps_the_order": true, "magnon_bandwidth_meV": 12, "fastest_magnon_speed_km_per_s": 5.0, "slowest_magnon_speed_km_per_s": 0.7, "mean_spins_with_what_they_induce_μB": {"Os": 1.0}, "chief_couplings": [{"pair": "Os–Os", "distance_Å": 5.11, "neighbours": 2, "spins": "parallel", "J_meV": 0.79}, {"pair": "Os–Os", "distance_Å": 5.72, "neighbours": 2, "spins": "opposed", "J_meV": 0.04}, {"pair": "Os–Os", "distance_Å": 5.91, "neighbours": 2, "spins": "opposed", "J_meV": -1.3}, {"pair": "Os–Os", "distance_Å": 5.99, "neighbours": 2, "spins": "parallel", "J_meV": -0.02}, {"pair": "Os–Os", "distance_Å": 6.17, "neighbours": 2, "spins": "opposed", "J_meV": -0.06}, {"pair": "Os–Os", "distance_Å": 6.17, "neighbours": 2, "spins": "parallel", "J_meV": 0.05}, {"pair": "Os–Os", "distance_Å": 7.61, "neighbours": 2, "spins": "opposed", "J_meV": -0.1}]}, "structure": {"cell": {"a": 5.72, "b": 9.213, "c": 5.906, "beta": 118.01}, "sites": [["Na", "2e", 0.0179, 0.25, 0.4799], ["Na", "4f", 0.4542, 0.0726, 0.2492], ["Os", "2e", 0.7824, 0.25, 0.8789], ["O", "2e", 0.1322, 0.25, 0.0166], ["O", "2e", 0.4634, 0.25, 0.6077], ["O", "4f", 0.1776, 0.5821, 0.3541], ["O", "4f", 0.2572, 0.6085, 0.9283], ["H", "4f", 0.0149, 0.5288, 0.2505]], "relaxed_in": "r²SCAN", "starting_structure": "a measured one from the Crystallography Open Database"}, "ground_state": {"method": "r²SCAN", "program": "dft", "energy_above_hull_meV_per_atom": 0, "magnetic_order": "antiferromagnetic"}, "notes_on_the_results": {"notes": ["They are fitted to E = −Σ J e·e over pairs of unit vectors, so a positive J favours parallel spins. There are 7 couplings, out to 7.6 Å, which take in those of longer bonds. The fit misses the energies by 0.02 meV per spin, where those energies span 4.3 meV per spin.", "All of one atom's couplings add up to: Os +4.46 meV. In such a sum each counts as positive where it favours this order. In the model, parallel spins lie 2.8 meV per spin above this order, with the structure held.", "In the model this order is stable against every small turn, so no spiral, canting or other order lies lower.", "The remaining notes are on the crystal's structure and ground state.", "Without a U, the gap in r²SCAN of a compound with moments on an open d shell can be several times too narrow."]}, "run_times": {"this_property": ["r²SCAN single point, 17 runs (spin-polarised): from 11 s (24 atoms, 90 k-points) to 23 s (48 atoms, 40 k-points) on 16 vCPUs (AMD EPYC), summing to 5.2 min.", "UppASD, classical Heisenberg Monte Carlo temperature scan with the model's ground state and spin waves (4 spins and 28 couplings per cell, supercells of some thousands of spins): 21 s on 16 vCPUs (Intel Xeon).", "Together these used 89 vCPU-minutes."]}}